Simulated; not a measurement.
{"what": "The least recoil energy that knocks SiCl off a surface, as in sputtering and in the ion step of plasma atomic layer etching", "surface": "Si₀.₅Ge₀.₅(100)-(2×1), with one Cl on each dimer atom", "kick": "It's given to the group SiCl, led by its Si, 50° from the outward normal, towards one azimuth that was drawn at random from those with no atom straight ahead. All its atoms get the same velocity, whereas a real collision usually hits one. Of a recoil of the Si alone, only 44% would be the motion of the group as a whole, so its threshold could be quite different.", "series": "Other records change the material, its ending, the modifier, its coverage, the kicked atoms or the angle.", "method": "Born–Oppenheimer molecular dynamics in plane-wave PAW DFT, with r²SCAN in VASP, a cutoff of 400 eV and no dipole correction. It has a shifted 2×2 mesh, Gaussian smearing of 0.08 eV, whose free energy it follows, and the PAW files Cl, Ge, H and Si.", "search": "The kicked atoms are given one common velocity, and the rest start still, at 0 K. Velocity Verlet moves them on VASP's forces, with no thermostat and a time step that keeps each move under about 0.1 Å. As bonds stretch, the electrons are solved again from spin-polarised starts, and a lower state is taken. A trial near the threshold then goes back to about where that state became the lower. The energy that it still gains is added to the outward motion of the kicked atoms and their ligands. A trial ends once the leading atom has turned back, or has come clear, with whatever it carries, by 2.5 Å more than the covalent radii's sum and at least 4 Å, or by 0.8 Å less once it's over the whole slab and pulled by under 0.2 eV/Å. One that does neither in 1.6 ps or 700 steps, or that nears the slab's next image, counts as not leaving. One that is clear counts as leaving if it has energy to spare. That is its kinetic energy along the normal, less the binding that remains and the numerical drift of the total energy, of which a hot molecule, or one with atoms that weren't kicked, is charged only its rise's share. The binding comes from the slab and the fragment calculated apart, each neutral and as it stands. Kicks are tried until one that takes it off and one that doesn't lie within 6%. That assumes that a stronger kick never does less, which can fail where the atom runs into others or can take them with it. Where that seemed likely, a weaker kick was tried too.", "limits": "This is one site and one direction, and counts only the first flight. What leaves is taken to be neutral, and the electrons stay in their lowest state that was found. Their total spin is free to change, which a real flight may be too quick for, and would then cost more. There are no vibrations, which would spread the threshold, and no spin–orbit coupling, which would lower it for a heavy open-shell atom. It isn't the ion energy at which sputtering begins, since an ion passes on only part of its energy, and that has to be turned outwards.", "check_against_measurements": "Three thresholds in r²SCAN were checked against electron-beam damage. A threshold's largest part is the energy to free an atom, which was checked by 24 elements' cohesive energies, without zero-point or spin–orbit terms. In r²SCAN those are a mean of 0.36 eV (6%) off, and the differences between elements 0.51 eV (25%), of which 94% have the right sign. The three thresholds meet the marks that were set beforehand, and those differences miss theirs, of 20%. Neither check has a surface of this sort, so it's unchecked.", "slab": "Cl₈Ge₂₈H₁₆Si₂₈, over 122 Å². The slab was cut from the bulk crystal, with 7 atomic layers and an H-capped back. The lowest 2 layers and their H are held. The alloy is one random arrangement, with each layer half Ge and every dimer Si–Ge, whereas Ge gathers at a real face. Its lattice is r²SCAN+rVV10's, from our DFT code. Its free atoms were relaxed in r²SCAN in VASP, to a largest force of 0.04 eV/Å.", "threshold_in_r²SCAN": {"eV": 6.89, "between_eV": [6.75, 7.026], "found": "as the middle of those two kicks, to within 2.0%", "the_Si_leaves_just_above_it_as": "SiCl₂"}, "the_kicked_atoms": {"about": "In r²SCAN, before the kick. Bonds are judged by distance, up to 1.25 times the covalent radii's sum, but none is counted between a compound's cations, and only one for an H on a non-metal. Bader's charges scatter by about 0.1 e between like atoms, and divide a bond between the host's own atoms unreliably.", "kicked_mass_Da": 63.5, "depth_of_the_Si_under_the_highest_atom_Å": 2.03, "bonds_to_the_rest_Å": {"Si–Ge": [2.38, 2.39, 2.46]}, "bonds_within_the_group_Å": {"Si–Cl": [2.04]}, "in_the_way": "Going straight, a kicked Si would pass 2.56 Å from Cl 79. They're 5.07 Å apart at rest, and their covalent radii sum to 2.13. That atom is carried off too.", "Bader_charges_e": {"the_kicked_Si": 1.02, "the_whole_group": 0.29, "mean_of_the_atoms_that_hold_it": {"Ge": -0.06}}, "the_slab's_gap_on_these_k_points_eV": 1.51}, "frozen_removal_energy": {"about": "The energy to take the kicked atoms far away with every atom frozen, theirs and the slab's, as single points on the r²SCAN structure. The slab and the free atoms are each neutral, and each the lowest that a few starting spins led to. The other methods start from r²SCAN's electronic states, and only rVV10 has long-range dispersion. Nothing relaxes, so it's more than a desorption energy.", "eV": {"r²SCAN": 5.61, "r²SCAN+rVV10": 5.88, "PBEsol": 5.48, "RPBE": 4.58, "HSE06": 5.65}, "the_methods": "agree that it costs energy", "spread_eV": 1.29, "spread_%_of_r²SCAN's": 23.0, "moments_in_r²SCAN_μB": {"free SiCl": 1, "the slab that is left": 1.0}}, "trials_in_r²SCAN": [{"kick_eV": 5.983, "outcome": "the Si turned back", "after_fs": 185, "steps_calculated": 57, "highest_rise_of_the_group's_centre_Å": 1.2, "gained_by_changes_of_spin_state_eV": 0.06, "drift_of_the_total_energy_%_of_the_kick": 0.4}, {"kick_eV": 6.484, "outcome": "the Si turned back", "after_fs": 459, "steps_calculated": 127, "highest_rise_of_the_group's_centre_Å": 2.46, "gained_by_changes_of_spin_state_eV": 0.04, "drift_of_the_total_energy_%_of_the_kick": 1.5}, {"kick_eV": 6.75, "outcome": "the Si turned back", "after_fs": 567, "steps_calculated": 157, "highest_rise_of_the_group's_centre_Å": 3.88, "gained_by_changes_of_spin_state_eV": 0.01, "drift_of_the_total_energy_%_of_the_kick": 2.7}, {"kick_eV": 7.026, "outcome": "SiCl₂ leaves", "after_fs": 494, "steps_calculated": 140, "highest_rise_of_the_group's_centre_Å": 5.02, "binding_that_remains_eV": 0.08, "spare_eV": 0.13, "gained_by_changes_of_spin_state_eV": 0.03, "drift_of_the_total_energy_%_of_the_kick": 3.0}, {"kick_eV": 8.25, "outcome": "SiCl₂ leaves", "after_fs": 343, "steps_calculated": 120, "highest_rise_of_the_group's_centre_Å": 5.05, "kinetic_energy_along_the_normal_eV": 0.71, "binding_that_remains_eV": 0.03, "spare_eV": 0.62, "gained_by_changes_of_spin_state_eV": 0.02, "drift_of_the_total_energy_%_of_the_kick": 1.3}, {"kick_eV": 10.22, "outcome": "SiCl₂ leaves", "after_fs": 284, "steps_calculated": 131, "highest_rise_of_the_group's_centre_Å": 5.43, "kinetic_energy_along_the_normal_eV": 1.12, "binding_that_remains_eV": 0.0, "spare_eV": 1.05, "gained_by_changes_of_spin_state_eV": 0.03, "drift_of_the_total_energy_%_of_the_kick": 1.3}, {"kick_eV": 11.37, "outcome": "SiCl₂ leaves", "after_fs": 267, "steps_calculated": 133, "highest_rise_of_the_group's_centre_Å": 5.51, "kinetic_energy_along_the_normal_eV": 1.02, "binding_that_remains_eV": 0.05, "spare_eV": 0.9, "gained_by_changes_of_spin_state_eV": 0.04, "drift_of_the_total_energy_%_of_the_kick": 1.3}, {"kick_eV": 12.0, "outcome": "SiCl₂ leaves", "after_fs": 306, "steps_calculated": 143, "highest_rise_of_the_group's_centre_Å": 6.31, "kinetic_energy_along_the_normal_eV": 0.62, "binding_that_remains_eV": 0.0, "spare_eV": 0.59, "gained_by_changes_of_spin_state_eV": 0.01, "drift_of_the_total_energy_%_of_the_kick": 0.7}, {"kick_eV": 12.69, "outcome": "SiCl leaves", "after_fs": 212, "steps_calculated": 114, "highest_rise_of_the_group's_centre_Å": 5.8, "kinetic_energy_along_the_normal_eV": 1.13, "binding_that_remains_eV": 0.39, "spare_eV": 0.7, "gained_by_changes_of_spin_state_eV": 0.03, "drift_of_the_total_energy_%_of_the_kick": 0.5}], "the_slowest_flight_that_left": {"about": "In r²SCAN, after the kick of 7.026 eV. The rise, the kinetic energy and the pull are along the normal, for the centre of mass of the kicked atoms with any ligands that hung on them, less any that have broken away. Their moment is that within the PAW spheres, which hold only part of it.", "columns": ["fs", "rise_Å", "kinetic_energy_eV", "the_cell's_potential_energy_eV", "pull_back_eV_per_Å", "moment_μB"], "rows": [[18.86, 0.53, 2.1, 1.81, 2.69, 0.0], [44.76, 1.04, 0.71, 4.32, 1.89, 0.04], [86.61, 1.52, 0.35, 4.97, 0.09, 0.05], [136.85, 2.03, 0.33, 5.43, -0.04, 0.08], [184.35, 2.51, 0.35, 5.84, -0.54, 0.0], [232.05, 3.03, 0.31, 5.54, 0.69, 0.0], [299.54, 3.53, 0.42, 5.05, -1.11, 0.01], [346.79, 4.02, 0.18, 5.3, 0.91, 0.02], [405.87, 4.53, 0.2, 5.56, 1.36, 0.02], [494.41, 5.02, 0.14, 6.04, 0.66, 0.0]], "hardest_pull_eV_per_Å": 3.07, "at_a_rise_of_Å": 0.82, "as_SiCl₂_comes_clear": {"angle_from_the_normal_deg": 28, "kinetic_energy_of_its_sideways_motion_eV": 0.08, "kinetic_energy_of_its_rotation_and_vibration_eV": 0.27, "kinetic_energy_of_the_slab_eV": 0.57, "largest_move_of_an_atom_of_the_slab_Å": 0.93}}, "tests_of_the_method": {"The frozen removal energy in r²SCAN on a Γ-centred 3×3 mesh": {"eV": 5.61, "difference_eV": 0.0, "difference_%": -0.1}, "The frozen removal energy in r²SCAN with harder or semicore PAW files at 600 eV": {"eV": 5.63, "difference_eV": 0.02, "difference_%": 0.3}}, "structure": {"about": "In Å, with atoms counted from 0.", "cell": [[11.067, 0.0, 0.0], [0.0, 11.067, 0.0], [0.0, 0.0, 25.2]], "symbols": ["Si", "Si", "Ge", "Si", "Ge", "Si", "Ge", "Ge", "Ge", "Si", "Ge", "Si", "Si", "Si", "Ge", "Ge", "Si", "Ge", "Ge", "Si", "Ge", "Si", "Si", "Ge", "Si", "Ge", "Si", "Ge", "Si", "Ge", "Ge", "Si", "Ge", "Si", "Si", "Ge", "Si", "Ge", "Ge", "Si", "Ge", "Si", "Si", "Ge", "Ge", "Ge", "Si", "Si", "Si", "Ge", "Si", "Ge", "Si", "Ge", "Si", "Ge", "H", "H", "H", "H", "H", "H", "H", "H", "H", "H", "H", "H", "H", "H", "H", "H", "Cl", "Cl", "Cl", "Cl", "Cl", "Cl", "Cl", "Cl"], "positions": [[8.3, 5.533, 2.954], [0.0, 8.3, 2.954], [8.3, 0.0, 2.954], [0.0, 2.767, 2.954], [2.767, 5.533, 2.954], [5.533, 8.3, 2.954], [2.767, 0.0, 2.954], [5.533, 2.767, 2.954], [9.683, 4.15, 4.337], [1.383, 6.917, 4.337], [9.683, 9.683, 4.337], [1.383, 1.383, 4.337], [4.15, 4.15, 4.337], [6.917, 6.917, 4.337], [4.15, 9.683, 4.337], [6.917, 1.383, 4.337], [0.048, 5.514, 5.697], [2.753, 8.28, 5.735], [0.002, 0.044, 5.757], [2.724, 2.806, 5.667], [5.536, 5.533, 5.717], [8.258, 8.3, 5.681], [5.546, 11.048, 5.709], [8.331, 2.743, 5.78], [1.365, 4.125, 7.12], [4.163, 6.923, 7.209], [1.401, 9.703, 7.06], [4.114, 1.383, 6.987], [6.938, 4.165, 7.062], [9.659, 6.897, 6.987], [6.904, 9.665, 7.156], [9.715, 1.402, 7.216], [2.729, 5.492, 8.589], [5.537, 8.306, 8.631], [2.768, 11.055, 8.376], [5.537, 2.774, 8.367], [8.278, 5.54, 8.375], [11.054, 8.321, 8.365], [8.338, 11.06, 8.613], [0.035, 2.765, 8.564], [4.219, 4.099, 9.932], [6.969, 6.846, 9.847], [4.104, 9.768, 9.846], [6.834, 1.415, 9.926], [9.654, 4.227, 9.862], [1.295, 6.963, 9.918], [9.774, 9.629, 9.896], [1.434, 1.296, 9.824], [6.038, 5.096, 11.123], [8.815, 7.779, 11.086], [5.014, 0.444, 11.127], [7.759, 3.326, 11.128], [10.549, 6.035, 11.148], [2.246, 8.88, 11.09], [0.48, 10.609, 11.078], [3.271, 2.182, 11.109], [7.489, 4.716, 2.039], [9.122, 6.337, 2.039], [0.82, 9.111, 2.042], [10.248, 7.492, 2.04], [7.464, 10.232, 2.009], [9.13, 0.837, 2.006], [10.255, 1.961, 2.027], [0.814, 3.578, 2.035], [3.593, 6.368, 2.0], [1.926, 4.693, 2.019], [6.348, 9.117, 2.04], [4.722, 7.494, 2.027], [1.931, 10.231, 2.012], [3.596, 0.844, 2.008], [6.37, 3.603, 2.013], [4.704, 1.918, 2.013], [5.554, 5.623, 13.038], [8.259, 8.315, 13.113], [5.497, 11.002, 13.046], [8.271, 2.845, 13.179], [11.012, 5.539, 13.074], [2.754, 8.396, 13.142], [11.05, 0.068, 12.993], [2.718, 2.684, 13.144]], "held_atoms": [0, 1, 2, 3, 4, 5, 6, 7, 8, 9, 10, 11, 12, 13, 14, 15, 56, 57, 58, 59, 60, 61, 62, 63, 64, 65, 66, 67, 68, 69, 70, 71], "kicked_atoms": [52, 76], "direction_of_the_kick": [0.186, -0.743, 0.643], "moves_of_over_0.2_Å_by_the_end_of_the_trial_at_7.026_eV": {"Ge 44": [0.35, 0.47, -0.05], "Ge 45": [-0.31, -0.33, -0.13], "Si 46": [-0.07, -0.07, -0.22], "Si 47": [-0.12, -0.01, 0.16], "Ge 49": [-0.2, 0.08, -0.11], "Ge 51": [0.35, 0.16, -0.11], "Si 52": [1.37, -5.64, 5.31], "Ge 53": [-0.17, -0.24, -0.08], "Si 54": [-0.15, -0.18, -0.06], "Ge 55": [-0.12, 0.04, 0.2], "Cl 72": [0.24, -0.01, -0.05], "Cl 73": [-0.56, 0.29, -0.32], "Cl 74": [-0.18, -0.13, 0.09], "Cl 75": [0.78, 0.45, -0.23], "Cl 76": [2.09, -4.87, 4.79], "Cl 77": [-0.13, -0.35, -0.12], "Cl 78": [-0.42, -0.41, -0.08], "Cl 79": [-1.08, -0.32, 2.14]}}, "run_times": ["r²SCAN relaxation in VASP (80 atoms): 343 s on 32 vCPUs (AMD EPYC).", "single point in VASP (r²SCAN), 12 runs (77 to 80 atoms): 155 to 2,327 s each on 32 vCPUs (AMD EPYC, Intel Xeon).", "single points of a free atom or molecule in VASP, in several spin states (r²SCAN), 8 runs (2 to 3 atoms): 32 to 117 s each on 16 vCPUs (AMD EPYC, Intel Xeon).", "a leg of a r²SCAN trajectory in VASP, 33 runs (80 atoms): 1,082 to 5,226 s each on 32 vCPUs (AMD EPYC, Intel Xeon).", "single points in VASP (r²SCAN, r²SCAN+rVV10, PBEsol, RPBE), 2 runs (78 to 80 atoms): 172 to 465 s each on 32 vCPUs (AMD EPYC).", "single points of a free atom or molecule in VASP, in several spin states (r²SCAN, r²SCAN+rVV10, PBEsol, RPBE) (2 atoms): 86 s on 16 vCPUs (AMD EPYC).", "r²SCAN single point in VASP, with Bader's charges by critic2 (80 atoms): 169 s on 32 vCPUs (AMD EPYC).", "single points in VASP (r²SCAN, HSE06), 2 runs (78 to 80 atoms): 999 to 2,635 s each on 32 vCPUs (AMD EPYC).", "single points of a free atom or molecule in VASP, in several spin states (r²SCAN, HSE06) (2 atoms): 88 s on 16 vCPUs (AMD EPYC)."]}